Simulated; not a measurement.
{"material": "amorphous Hf₀.₉Zr₀.₁O₂ on GaN", "family": "amorphous insulators on GaN and silicon carbide", "design": {"channel": "GaN", "host": "Hf", "guest": "Zr", "share": 0.1, "nitrogen": 0}, "what": "one periodic stack of amorphous Hf₀.₉Zr₀.₁O₂ and GaN(0001), with two interfaces", "formula": "Ga120Hf32Zr3H18N120O79", "method": "Quenched from the melt with the learned potential PET-MAD, and partly relaxed in r²SCAN with the channel's inner planes held. The barriers use this stack's line-up, HSE06 edges for the channel, and dielectric-dependent PBE0 edges for the vibrating glass. The channel is two mirrored halves, whose backs are capped with hydrogen and face each other across a gap.", "check_against_measurements": {"summary": "Barriers for holes were compared with 18 photoemission values from three groups, mostly of simple oxides on GaN. A change of insulator within one group's values was 0.63 eV off, against 1.03 eV for predicting no change, but among the metal oxides alone it was hardly better than predicting no change. Barriers for electrons failed the same check (1.6 eV off, no better than no change), and oxynitrides, the interface's own dipole and the other properties are unchecked.", "properties": {"barrier for holes": {"bar": "missed, with an error in a change of 0.63 eV, where 0.5 was allowed and predicting no change gives 1.03", "least_change_taken_as_resolved": "0.65 eV"}}, "failed": {"barrier for electrons": "an error in a change of 1.63 eV, against a bar of 0.50 and 1.60 for predicting no change"}}, "known_limit": "Against 12 measured cases on GaN and SiC, ten of this method's conduction edges were within about 0.8 eV, as often high as low. MgO's was about 3 eV too low, and that of an oxide of Al and Ti 1.5 eV too high. So a change in the barrier for electrons between insulators was no better than predicting none.", "caveats": ["By our own rule, a cell is partly crystallised if its cations' strongest Bragg peak is over half a perfect crystal's. Glassy ones have 0.15 to 0.4 of it, and some lie between.", "The hybrid's gaps of these glasses can miss those of real films by about 2 eV either way. Silica's is 9.9 eV against a measured 8.9 (Afanas'ev and Stesmans, 2000), and MgO's barriers on GaN are 2.3 eV for holes and 0.1 for electrons, against a measured 1.2 and 2.8 (Supardan and colleagues, 2019)."], "against_photoemission": "This very pair wasn't compared. In the check's HfO₂ on GaN, the barrier for holes is 0.31 eV above the median of 2 series of measurements (whose values span 1.3 eV). This design may miss by another amount.", "quench_ps": 13.8, "partly_crystallised": false, "strongest_bragg_peak_of_the_cations": 0.386, "barriers_ev": {"electrons": 1.836, "holes": 1.136}, "r2scan_gap_at_one_k_point_ev": 2.141, "largest_force_left_ev_angstrom": 0.1, "structure_from_learned_potential": {"lattice_angstrom": [[9.567, 5.524, 0.0], [-9.567, 5.524, 0.0], [0.0, 0.0, 44.274]], "sites_fractional": [["Ga", 0.9991, 0.5034, 0.6328], ["Ga", 0.1623, 0.8358, 0.6317], ["Ga", 0.0049, 0.0067, 0.6354], ["Ga", 0.1689, 0.3382, 0.6365], ["Ga", 0.3384, 0.6692, 0.6304], ["Ga", 0.3387, 0.1718, 0.6357], ["Ga", 0.5003, 0.5011, 0.6302], ["Ga", 0.6691, 0.8387, 0.6315], ["Ga", 0.4989, 0.0031, 0.6311], ["Ga", 0.6706, 0.34, 0.6329], ["Ga", 0.8326, 0.6748, 0.6345], ["Ga", 0.8323, 0.1713, 0.6333], ["N", 0.1684, 0.6696, 0.6194], ["N", 0.332, 0.0039, 0.6191], ["N", 0.1723, 0.1736, 0.6209], ["N", 0.3314, 0.4983, 0.618], ["N", 0.5015, 0.8379, 0.6176], ["N", 0.5019, 0.3339, 0.6187], ["N", 0.6661, 0.6709, 0.6181], ["N", 0.8378, 0.0066, 0.62], ["N", 0.6665, 0.1711, 0.6185], ["N", 0.8357, 0.5084, 0.6192], ["N", 0.9985, 0.8394, 0.6184], ["N", 0.0016, 0.3358, 0.62], ["Ga", 0.1666, 0.6671, 0.5748], ["Ga", 0.3329, 0.0012, 0.5749], ["Ga", 0.1679, 0.1681, 0.5762], ["Ga", 0.3322, 0.4984, 0.5744], ["Ga", 0.5003, 0.8339, 0.574], ["Ga", 0.4999, 0.3323, 0.5748], ["Ga", 0.6673, 0.6675, 0.5745], ["Ga", 0.8351, 0.0014, 0.5754], ["Ga", 0.667, 0.1675, 0.5746], ["Ga", 0.8337, 0.5018, 0.5751], ["Ga", 0.9992, 0.8345, 0.5749], ["Ga", 0.001, 0.3336, 0.5755], ["N", 0.0, 0.5, 0.5606], ["N", 0.1667, 0.8333, 0.5606], ["N", 0.0, 0.0, 0.5606], ["N", 0.1667, 0.3333, 0.5606], ["N", 0.3333, 0.6667, 0.5606], ["N", 0.3333, 0.1667, 0.5606], ["N", 0.5, 0.5, 0.5606], ["N", 0.6667, 0.8333, 0.5606], ["N", 0.5, 0.0, 0.5606], ["N", 0.6667, 0.3333, 0.5606], ["N", 0.8333, 0.6667, 0.5606], ["N", 0.8333, 0.1667, 0.5606], ["Ga", 0.0, 0.5, 0.5164], ["Ga", 0.1667, 0.8333, 0.5164], ["Ga", 0.0, 0.0, 0.5164], ["Ga", 0.1667, 0.3333, 0.5164], ["Ga", 0.3333, 0.6667, 0.5164], ["Ga", 0.3333, 0.1667, 0.5164], ["Ga", 0.5, 0.5, 0.5164], ["Ga", 0.6667, 0.8333, 0.5164], ["Ga", 0.5, 0.0, 0.5164], ["Ga", 0.6667, 0.3333, 0.5164], ["Ga", 0.8333, 0.6667, 0.5164], ["Ga", 0.8333, 0.1667, 0.5164], ["N", 0.1667, 0.6667, 0.5019], ["N", 0.3333, 1.0, 0.5019], ["N", 0.1667, 0.1667, 0.5019], ["N", 0.3333, 0.5, 0.5019], ["N", 0.5, 0.8333, 0.5019], ["N", 0.5, 0.3333, 0.5019], ["N", 0.6667, 0.6667, 0.5019], ["N", 0.8333, 1.0, 0.5019], ["N", 0.6667, 0.1667, 0.5019], ["N", 0.8333, 0.5, 0.5019], ["N", 0.0, 0.8333, 0.5019], ["N", 1.0, 0.3333, 0.5019], ["Ga", 0.1667, 0.6667, 0.4577], ["Ga", 0.3333, 1.0, 0.4577], ["Ga", 0.1667, 0.1667, 0.4577], ["Ga", 0.3333, 0.5, 0.4577], ["Ga", 0.5, 0.8333, 0.4577], ["Ga", 0.5, 0.3333, 0.4577], ["Ga", 0.6667, 0.6667, 0.4577], ["Ga", 0.8333, 1.0, 0.4577], ["Ga", 0.6667, 0.1667, 0.4577], ["Ga", 0.8333, 0.5, 0.4577], ["Ga", 0.0, 0.8333, 0.4577], ["Ga", 1.0, 0.3333, 0.4577], ["N", 0.0, 0.5, 0.4433], ["N", 0.1667, 0.8333, 0.4433], ["N", 0.0, 0.0, 0.4433], ["N", 0.1667, 0.3333, 0.4433], ["N", 0.3333, 0.6667, 0.4433], ["N", 0.3333, 0.1667, 0.4433], ["N", 0.5, 0.5, 0.4433], ["N", 0.6667, 0.8333, 0.4433], ["N", 0.5, 0.0, 0.4433], ["N", 0.6667, 0.3333, 0.4433], ["N", 0.8333, 0.6667, 0.4433], ["N", 0.8333, 0.1667, 0.4433], ["Ga", 0.0, 0.5, 0.3991], ["Ga", 0.1667, 0.8333, 0.3991], ["Ga", 0.0, 0.0, 0.3991], ["Ga", 0.1667, 0.3333, 0.3991], ["Ga", 0.3333, 0.6667, 0.3991], ["Ga", 0.3333, 0.1667, 0.3991], ["Ga", 0.5, 0.5, 0.3991], ["Ga", 0.6667, 0.8333, 0.3991], ["Ga", 0.5, 0.0, 0.3991], ["Ga", 0.6667, 0.3333, 0.3991], ["Ga", 0.8333, 0.6667, 0.3991], ["Ga", 0.8333, 0.1667, 0.3991], ["N", 0.1667, 0.6667, 0.3846], ["N", 0.3333, 1.0, 0.3846], ["N", 0.1667, 0.1667, 0.3846], ["N", 0.3333, 0.5, 0.3846], ["N", 0.5, 0.8333, 0.3846], ["N", 0.5, 0.3333, 0.3846], ["N", 0.6667, 0.6667, 0.3846], ["N", 0.8333, 1.0, 0.3846], ["N", 0.6667, 0.1667, 0.3846], ["N", 0.8333, 0.5, 0.3846], ["N", 0.0, 0.8333, 0.3846], ["N", 1.0, 0.3333, 0.3846], ["H", 0.3333, 1.0, 0.3616], ["H", 0.1667, 0.1667, 0.3616], ["H", 0.3333, 0.5, 0.3616], ["H", 0.5, 0.8333, 0.3616], ["H", 0.6667, 0.6667, 0.3616], ["H", 0.6667, 0.1667, 0.3616], ["H", 0.8333, 0.5, 0.3616], ["H", 0.0, 0.8333, 0.3616], ["H", 1.0, 0.3333, 0.3616], ["Ga", 0.0032, 0.4992, 0.9988], ["Ga", 0.1709, 0.8325, 0.9985], ["Ga", 0.9989, 0.9971, 0.0007], ["Ga", 0.1681, 0.3304, 0.9997], ["Ga", 0.3343, 0.6664, 0.9985], ["Ga", 0.3359, 0.1669, 0.9981], ["Ga", 0.5036, 0.4979, 0.0005], ["Ga", 0.6679, 0.8311, 0.0006], ["Ga", 0.5009, 0.9987, 0.9992], ["Ga", 0.668, 0.3307, 0.0009], ["Ga", 0.837, 0.6664, 0.0018], ["Ga", 0.8333, 0.1643, 0.0026], ["N", 0.169, 0.6667, 0.0142], ["N", 0.3349, 0.0004, 0.0133], ["N", 0.1685, 0.1638, 0.0141], ["N", 0.3352, 0.4994, 0.013], ["N", 0.4994, 0.8323, 0.0145], ["N", 0.5007, 0.3301, 0.0148], ["N", 0.6685, 0.6643, 0.015], ["N", 0.8334, 0.9976, 0.0156], ["N", 0.6656, 0.1637, 0.0148], ["N", 0.8362, 0.4982, 0.0145], ["N", 0.0048, 0.833, 0.0142], ["N", 0.003, 0.333, 0.0144], ["Ga", 0.1673, 0.6671, 0.0581], ["Ga", 0.3334, 0.0004, 0.0578], ["Ga", 0.1675, 0.1666, 0.0582], ["Ga", 0.3337, 0.5005, 0.058], ["Ga", 0.4994, 0.8333, 0.0583], ["Ga", 0.4999, 0.3323, 0.0586], ["Ga", 0.6666, 0.6663, 0.0589], ["Ga", 0.8333, 0.9992, 0.0592], ["Ga", 0.666, 0.1657, 0.0589], ["Ga", 0.8342, 0.4997, 0.0586], ["Ga", 0.0015, 0.8337, 0.0585], ["Ga", 0.0011, 0.3343, 0.0585], ["N", 0.0, 0.5, 0.0731], ["N", 0.1667, 0.8333, 0.0731], ["N", 0.0, 0.0, 0.0731], ["N", 0.1667, 0.3333, 0.0731], ["N", 0.3333, 0.6667, 0.0731], ["N", 0.3333, 0.1667, 0.0731], ["N", 0.5, 0.5, 0.0731], ["N", 0.6667, 0.8333, 0.0731], ["N", 0.5, 0.0, 0.0731], ["N", 0.6667, 0.3333, 0.0731], ["N", 0.8333, 0.6667, 0.0731], ["N", 0.8333, 0.1667, 0.0731], ["Ga", 0.0, 0.5, 0.1173], ["Ga", 0.1667, 0.8333, 0.1173], ["Ga", 0.0, 0.0, 0.1173], ["Ga", 0.1667, 0.3333, 0.1173], ["Ga", 0.3333, 0.6667, 0.1173], ["Ga", 0.3333, 0.1667, 0.1173], ["Ga", 0.5, 0.5, 0.1173], ["Ga", 0.6667, 0.8333, 0.1173], ["Ga", 0.5, 0.0, 0.1173], ["Ga", 0.6667, 0.3333, 0.1173], ["Ga", 0.8333, 0.6667, 0.1173], ["Ga", 0.8333, 0.1667, 0.1173], ["N", 0.1667, 0.6667, 0.1318], ["N", 0.3333, 1.0, 0.1318], ["N", 0.1667, 0.1667, 0.1318], ["N", 0.3333, 0.5, 0.1318], ["N", 0.5, 0.8333, 0.1318], ["N", 0.5, 0.3333, 0.1318], ["N", 0.6667, 0.6667, 0.1318], ["N", 0.8333, 1.0, 0.1318], ["N", 0.6667, 0.1667, 0.1318], ["N", 0.8333, 0.5, 0.1318], ["N", 0.0, 0.8333, 0.1318], ["N", 1.0, 0.3333, 0.1318], ["Ga", 0.1667, 0.6667, 0.176], ["Ga", 0.3333, 1.0, 0.176], ["Ga", 0.1667, 0.1667, 0.176], ["Ga", 0.3333, 0.5, 0.176], ["Ga", 0.5, 0.8333, 0.176], ["Ga", 0.5, 0.3333, 0.176], ["Ga", 0.6667, 0.6667, 0.176], ["Ga", 0.8333, 1.0, 0.176], ["Ga", 0.6667, 0.1667, 0.176], ["Ga", 0.8333, 0.5, 0.176], ["Ga", 0.0, 0.8333, 0.176], ["Ga", 1.0, 0.3333, 0.176], ["N", 0.0, 0.5, 0.1904], ["N", 0.1667, 0.8333, 0.1904], ["N", 0.0, 0.0, 0.1904], ["N", 0.1667, 0.3333, 0.1904], ["N", 0.3333, 0.6667, 0.1904], ["N", 0.3333, 0.1667, 0.1904], ["N", 0.5, 0.5, 0.1904], ["N", 0.6667, 0.8333, 0.1904], ["N", 0.5, 0.0, 0.1904], ["N", 0.6667, 0.3333, 0.1904], ["N", 0.8333, 0.6667, 0.1904], ["N", 0.8333, 0.1667, 0.1904], ["Ga", 0.0, 0.5, 0.2346], ["Ga", 0.1667, 0.8333, 0.2346], ["Ga", 0.0, 0.0, 0.2346], ["Ga", 0.1667, 0.3333, 0.2346], ["Ga", 0.3333, 0.6667, 0.2346], ["Ga", 0.3333, 0.1667, 0.2346], ["Ga", 0.5, 0.5, 0.2346], ["Ga", 0.6667, 0.8333, 0.2346], ["Ga", 0.5, 0.0, 0.2346], ["Ga", 0.6667, 0.3333, 0.2346], ["Ga", 0.8333, 0.6667, 0.2346], ["Ga", 0.8333, 0.1667, 0.2346], ["N", 0.1667, 0.6667, 0.2491], ["N", 0.3333, 1.0, 0.2491], ["N", 0.1667, 0.1667, 0.2491], ["N", 0.3333, 0.5, 0.2491], ["N", 0.5, 0.8333, 0.2491], ["N", 0.5, 0.3333, 0.2491], ["N", 0.6667, 0.6667, 0.2491], ["N", 0.8333, 1.0, 0.2491], ["N", 0.6667, 0.1667, 0.2491], ["N", 0.8333, 0.5, 0.2491], ["N", 0.0, 0.8333, 0.2491], ["N", 1.0, 0.3333, 0.2491], ["H", 0.3333, 1.0, 0.2721], ["H", 0.1667, 0.1667, 0.2721], ["H", 0.3333, 0.5, 0.2721], ["H", 0.5, 0.8333, 0.2721], ["H", 0.6667, 0.6667, 0.2721], ["H", 0.6667, 0.1667, 0.2721], ["H", 0.8333, 0.5, 0.2721], ["H", 0.0, 0.8333, 0.2721], ["H", 1.0, 0.3333, 0.2721], ["O", 0.1829, 0.0077, 0.7214], ["O", 0.844, 0.5892, 0.8466], ["O", 0.3643, 0.1845, 0.679], ["O", 0.6854, 0.3607, 0.6748], ["O", 0.2624, 0.7529, 0.7148], ["Hf", 0.1795, 0.549, 0.6996], ["O", 0.1216, 0.5505, 0.889], ["O", 0.1685, 0.1239, 0.7906], ["O", 0.1435, 0.9831, 0.9162], ["O", 0.7785, 0.4135, 0.9086], ["O", 0.4762, 0.9944, 0.7297], ["O", 0.3528, 0.6426, 0.6716], ["O", 0.3424, 0.579, 0.7293], ["O", 0.5132, 0.5012, 0.6718], ["O", 0.4175, 0.1151, 0.7776], ["O", 0.9362, 0.0034, 0.9016], ["Hf", 0.7969, 0.2042, 0.8304], ["Hf", 0.3083, 0.9523, 0.7011], ["Hf", 0.733, 0.2148, 0.9276], ["O", 0.8037, 0.8788, 0.7969], ["O", 0.5487, 0.746, 0.8966], ["O", 0.5847, 0.5609, 0.7262], ["O", 0.1822, 0.8374, 0.9557], ["Hf", 0.0222, 0.678, 0.7707], ["O", 0.0299, 0.8598, 0.7888], ["Hf", 0.5955, 0.1502, 0.7628], ["O", 0.9203, 0.2677, 0.9068], ["O", 0.3166, 0.1376, 0.8359], ["Hf", 0.3456, 0.3457, 0.9291], ["O", 0.1453, 0.2374, 0.904], ["Hf", 0.498, 0.5684, 0.873], ["O", 0.5242, 0.0569, 0.8446], ["O", 0.649, 0.3182, 0.7309], ["O", 0.1682, 0.303, 0.9579], ["O", 0.6844, 0.007, 0.9102], ["O", 0.5518, 0.4707, 0.9037], ["O", 0.2236, 0.8416, 0.8309], ["Hf", 0.5219, 0.6646, 0.6971], ["O", 0.6449, 0.8157, 0.9602], ["O", 0.979, 0.6849, 0.7288], ["O", 0.0409, 0.5149, 0.7822], ["Zr", 0.8247, 0.3344, 0.7037], ["O", 0.2475, 0.3989, 0.7829], ["Hf", 0.5162, 0.8367, 0.9344], ["Zr", 0.3054, 0.306, 0.8196], ["O", 0.3444, 0.8305, 0.9077], ["O", 0.1493, 0.8463, 0.673], ["O", 0.6778, 0.7284, 0.8444], ["O", 0.7195, 0.2834, 0.796], ["Hf", 0.2453, 0.9863, 0.8002], ["O", 0.5651, 0.959, 0.7824], ["O", 0.7499, 0.1554, 0.7306], ["Hf", 0.1569, 0.6608, 0.9307], ["Hf", 0.4945, 0.2042, 0.8671], ["Hf", 0.0544, 0.3513, 0.7694], ["O", 0.903, 0.9116, 0.7349], ["O", 0.3343, 0.6834, 0.9563], ["Zr", 0.9192, 0.5026, 0.8766], ["O", 0.8348, 0.1687, 0.9608], ["O", 0.7814, 0.7378, 0.9032], ["O", 0.7475, 0.009, 0.844], ["Hf", 0.3404, 0.019, 0.9274], ["O", 0.482, 0.6887, 0.7803], ["O", 0.0065, 0.9152, 0.8506], ["O", 0.1737, 0.3477, 0.6794], ["O", 0.8239, 0.604, 0.7913], ["O", 0.4862, 0.9951, 0.6733], ["O", 0.059, 0.194, 0.7409], ["O", 0.1317, 0.2208, 0.8473], ["O", 0.3128, 0.0084, 0.88], ["Hf", 0.9749, 0.8365, 0.7037], ["O", 0.0021, 0.6832, 0.9073], ["Hf", 0.6076, 0.8407, 0.8124], ["O", 0.3582, 0.3223, 0.7282], ["O", 0.5211, 0.3961, 0.8456], ["Hf", 0.7456, 0.8942, 0.8832], ["Hf", 0.6861, 0.4365, 0.8163], ["O", 0.8335, 0.7163, 0.6742], ["Hf", 0.4026, 0.7959, 0.7538], ["O", 0.838, 0.6695, 0.9595], ["Hf", 0.5321, 0.3713, 0.7031], ["Hf", 0.8725, 0.7709, 0.8246], ["Hf", 0.1461, 0.3828, 0.8752], ["Hf", 0.1554, 0.0772, 0.8758], ["O", 0.0316, 0.0303, 0.677], ["O", 0.2415, 0.8179, 0.7716], ["O", 0.9685, 0.9852, 0.9593], ["Hf", 0.986, 0.1569, 0.935], ["O", 0.6503, 0.8461, 0.6732], ["O", 0.3547, 0.2319, 0.8945], ["O", 0.914, 0.1837, 0.7926], ["O", 0.3279, 0.4899, 0.9027], ["O", 0.5434, 0.156, 0.9081], ["O", 0.3458, 0.1736, 0.9556], ["Hf", 0.4373, 0.4987, 0.7606], ["Hf", 0.6921, 0.5047, 0.9356], ["O", 0.4998, 0.9996, 0.9563], ["O", 0.5133, 0.4197, 0.7901], ["Hf", 0.952, 0.8288, 0.9277], ["O", 0.0283, 0.5167, 0.958], ["O", 0.3231, 0.4721, 0.8459], ["Hf", 0.6392, 0.9997, 0.7003], ["O", 0.6825, 0.3368, 0.959], ["O", 0.0, 0.4914, 0.6748], ["O", 0.0172, 0.4118, 0.7273], ["O", 0.7141, 0.3186, 0.8519], ["O", 0.5703, 0.8273, 0.726], ["Hf", 0.9723, 0.0211, 0.7724], ["O", 0.5128, 0.473, 0.959], ["Hf", 0.3682, 0.8734, 0.8597], ["O", 0.7978, 0.1734, 0.675], ["O", 0.4539, 0.7671, 0.8415], ["O", 0.9691, 0.3622, 0.8484], ["Hf", 0.1721, 0.187, 0.7065]]}, "structure_after_r2scan": {"lattice_angstrom": [[9.567, 5.524, 0.0], [-9.567, 5.524, 0.0], [0.0, 0.0, 44.274]], "sites_fractional": [["Ga", 0.9982, 0.501, 0.6332], ["Ga", 0.1613, 0.8334, 0.6321], ["Ga", 0.0041, 0.0042, 0.6358], ["Ga", 0.168, 0.3356, 0.6369], ["Ga", 0.337, 0.6667, 0.6309], ["Ga", 0.3378, 0.1699, 0.6361], ["Ga", 0.4995, 0.499, 0.6306], ["Ga", 0.6681, 0.8363, 0.6321], ["Ga", 0.4978, 0.0009, 0.6315], ["Ga", 0.6695, 0.3381, 0.6333], ["Ga", 0.8316, 0.6724, 0.6346], ["Ga", 0.8312, 0.1691, 0.6339], ["N", 0.1675, 0.6676, 0.6195], ["N", 0.3309, 0.002, 0.6194], ["N", 0.1715, 0.1714, 0.6211], ["N", 0.3307, 0.4964, 0.6182], ["N", 0.5007, 0.8358, 0.6179], ["N", 0.5011, 0.3321, 0.6189], ["N", 0.6652, 0.6689, 0.6183], ["N", 0.8368, 0.0045, 0.6203], ["N", 0.6656, 0.1691, 0.6188], ["N", 0.8349, 0.5062, 0.6194], ["N", 0.9979, 0.8373, 0.6186], ["N", 0.0007, 0.3335, 0.6202], ["Ga", 0.1665, 0.6668, 0.575], ["Ga", 0.3328, 0.001, 0.5752], ["Ga", 0.1677, 0.1677, 0.5764], ["Ga", 0.332, 0.4982, 0.5747], ["Ga", 0.5003, 0.8337, 0.5743], ["Ga", 0.4997, 0.3321, 0.575], ["Ga", 0.6672, 0.6672, 0.5747], ["Ga", 0.8348, 0.001, 0.5756], ["Ga", 0.6669, 0.1674, 0.5749], ["Ga", 0.8336, 0.5014, 0.5753], ["Ga", 0.9991, 0.8341, 0.5751], ["Ga", 0.0008, 0.3331, 0.5757], ["N", 0.0, 0.5, 0.5606], ["N", 0.1667, 0.8333, 0.5606], ["N", 0.0, 0.0, 0.5606], ["N", 0.1667, 0.3333, 0.5606], ["N", 0.3333, 0.6667, 0.5606], ["N", 0.3333, 0.1667, 0.5606], ["N", 0.5, 0.5, 0.5606], ["N", 0.6667, 0.8333, 0.5606], ["N", 0.5, 0.0, 0.5606], ["N", 0.6667, 0.3333, 0.5606], ["N", 0.8333, 0.6667, 0.5606], ["N", 0.8333, 0.1667, 0.5606], ["Ga", 0.0, 0.5, 0.5164], ["Ga", 0.1667, 0.8333, 0.5164], ["Ga", 0.0, 0.0, 0.5164], ["Ga", 0.1667, 0.3333, 0.5164], ["Ga", 0.3333, 0.6667, 0.5164], ["Ga", 0.3333, 0.1667, 0.5164], ["Ga", 0.5, 0.5, 0.5164], ["Ga", 0.6667, 0.8333, 0.5164], ["Ga", 0.5, 0.0, 0.5164], ["Ga", 0.6667, 0.3333, 0.5164], ["Ga", 0.8333, 0.6667, 0.5164], ["Ga", 0.8333, 0.1667, 0.5164], ["N", 0.1667, 0.6667, 0.5019], ["N", 0.3333, 1.0, 0.5019], ["N", 0.1667, 0.1667, 0.5019], ["N", 0.3333, 0.5, 0.5019], ["N", 0.5, 0.8333, 0.5019], ["N", 0.5, 0.3333, 0.5019], ["N", 0.6667, 0.6667, 0.5019], ["N", 0.8333, 1.0, 0.5019], ["N", 0.6667, 0.1667, 0.5019], ["N", 0.8333, 0.5, 0.5019], ["N", 0.0, 0.8333, 0.5019], ["N", 1.0, 0.3333, 0.5019], ["Ga", 0.1667, 0.6667, 0.4577], ["Ga", 0.3333, 1.0, 0.4577], ["Ga", 0.1667, 0.1667, 0.4577], ["Ga", 0.3333, 0.5, 0.4577], ["Ga", 0.5, 0.8333, 0.4577], ["Ga", 0.5, 0.3333, 0.4577], ["Ga", 0.6667, 0.6667, 0.4577], ["Ga", 0.8333, 1.0, 0.4577], ["Ga", 0.6667, 0.1667, 0.4577], ["Ga", 0.8333, 0.5, 0.4577], ["Ga", 0.0, 0.8333, 0.4577], ["Ga", 1.0, 0.3333, 0.4577], ["N", 0.0, 0.5, 0.4433], ["N", 0.1667, 0.8333, 0.4433], ["N", 0.0, 0.0, 0.4433], ["N", 0.1667, 0.3333, 0.4433], ["N", 0.3333, 0.6667, 0.4433], ["N", 0.3333, 0.1667, 0.4433], ["N", 0.5, 0.5, 0.4433], ["N", 0.6667, 0.8333, 0.4433], ["N", 0.5, 0.0, 0.4433], ["N", 0.6667, 0.3333, 0.4433], ["N", 0.8333, 0.6667, 0.4433], ["N", 0.8333, 0.1667, 0.4433], ["Ga", 0.0, 0.5, 0.3991], ["Ga", 0.1667, 0.8333, 0.3991], ["Ga", 0.0, 0.0, 0.3991], ["Ga", 0.1667, 0.3333, 0.3991], ["Ga", 0.3333, 0.6667, 0.3991], ["Ga", 0.3333, 0.1667, 0.3991], ["Ga", 0.5, 0.5, 0.3991], ["Ga", 0.6667, 0.8333, 0.3991], ["Ga", 0.5, 0.0, 0.3991], ["Ga", 0.6667, 0.3333, 0.3991], ["Ga", 0.8333, 0.6667, 0.3991], ["Ga", 0.8333, 0.1667, 0.3991], ["N", 0.1667, 0.6667, 0.3846], ["N", 0.3333, 1.0, 0.3846], ["N", 0.1667, 0.1667, 0.3846], ["N", 0.3333, 0.5, 0.3846], ["N", 0.5, 0.8333, 0.3846], ["N", 0.5, 0.3333, 0.3846], ["N", 0.6667, 0.6667, 0.3846], ["N", 0.8333, 1.0, 0.3846], ["N", 0.6667, 0.1667, 0.3846], ["N", 0.8333, 0.5, 0.3846], ["N", 0.0, 0.8333, 0.3846], ["N", 1.0, 0.3333, 0.3846], ["H", 0.3333, 1.0, 0.3616], ["H", 0.1667, 0.1667, 0.3616], ["H", 0.3333, 0.5, 0.3616], ["H", 0.5, 0.8333, 0.3616], ["H", 0.6667, 0.6667, 0.3616], ["H", 0.6667, 0.1667, 0.3616], ["H", 0.8333, 0.5, 0.3616], ["H", 0.0, 0.8333, 0.3616], ["H", 1.0, 0.3333, 0.3616], ["Ga", 0.0017, 0.4988, 0.9991], ["Ga", 0.1685, 0.8315, 0.9987], ["Ga", 0.9974, 0.9968, 0.0012], ["Ga", 0.1653, 0.3293, 0.9996], ["Ga", 0.3325, 0.6662, 0.9989], ["Ga", 0.3342, 0.1664, 0.9986], ["Ga", 0.5019, 0.4978, 0.0001], ["Ga", 0.666, 0.8307, 0.0012], ["Ga", 0.499, 0.9983, 0.9995], ["Ga", 0.6668, 0.3319, 0.0004], ["Ga", 0.8353, 0.6653, 0.0023], ["Ga", 0.8311, 0.1642, 0.0027], ["N", 0.1674, 0.6665, 0.0144], ["N", 0.3328, 0.9996, 0.0135], ["N", 0.1671, 0.1637, 0.0143], ["N", 0.3334, 0.4986, 0.013], ["N", 0.4977, 0.8321, 0.0148], ["N", 0.4995, 0.3305, 0.0147], ["N", 0.6668, 0.6637, 0.0151], ["N", 0.8318, 0.9977, 0.0158], ["N", 0.6639, 0.1644, 0.0148], ["N", 0.8351, 0.4977, 0.0147], ["N", 0.0032, 0.8326, 0.0145], ["N", 0.0012, 0.3323, 0.0145], ["Ga", 0.167, 0.667, 0.0581], ["Ga", 0.3331, 0.0001, 0.0579], ["Ga", 0.1673, 0.1665, 0.0583], ["Ga", 0.3333, 0.5002, 0.0579], ["Ga", 0.4992, 0.8333, 0.0584], ["Ga", 0.4997, 0.3326, 0.0584], ["Ga", 0.6663, 0.6661, 0.0589], ["Ga", 0.833, 0.9995, 0.0592], ["Ga", 0.6656, 0.1661, 0.0588], ["Ga", 0.834, 0.4993, 0.0586], ["Ga", 0.0013, 0.8336, 0.0586], ["Ga", 0.0009, 0.334, 0.0585], ["N", 0.0, 0.5, 0.0731], ["N", 0.1667, 0.8333, 0.0731], ["N", 0.0, 0.0, 0.0731], ["N", 0.1667, 0.3333, 0.0731], ["N", 0.3333, 0.6667, 0.0731], ["N", 0.3333, 0.1667, 0.0731], ["N", 0.5, 0.5, 0.0731], ["N", 0.6667, 0.8333, 0.0731], ["N", 0.5, 0.0, 0.0731], ["N", 0.6667, 0.3333, 0.0731], ["N", 0.8333, 0.6667, 0.0731], ["N", 0.8333, 0.1667, 0.0731], ["Ga", 0.0, 0.5, 0.1173], ["Ga", 0.1667, 0.8333, 0.1173], ["Ga", 0.0, 0.0, 0.1173], ["Ga", 0.1667, 0.3333, 0.1173], ["Ga", 0.3333, 0.6667, 0.1173], ["Ga", 0.3333, 0.1667, 0.1173], ["Ga", 0.5, 0.5, 0.1173], ["Ga", 0.6667, 0.8333, 0.1173], ["Ga", 0.5, 0.0, 0.1173], ["Ga", 0.6667, 0.3333, 0.1173], ["Ga", 0.8333, 0.6667, 0.1173], ["Ga", 0.8333, 0.1667, 0.1173], ["N", 0.1667, 0.6667, 0.1318], ["N", 0.3333, 1.0, 0.1318], ["N", 0.1667, 0.1667, 0.1318], ["N", 0.3333, 0.5, 0.1318], ["N", 0.5, 0.8333, 0.1318], ["N", 0.5, 0.3333, 0.1318], ["N", 0.6667, 0.6667, 0.1318], ["N", 0.8333, 1.0, 0.1318], ["N", 0.6667, 0.1667, 0.1318], ["N", 0.8333, 0.5, 0.1318], ["N", 0.0, 0.8333, 0.1318], ["N", 1.0, 0.3333, 0.1318], ["Ga", 0.1667, 0.6667, 0.176], ["Ga", 0.3333, 1.0, 0.176], ["Ga", 0.1667, 0.1667, 0.176], ["Ga", 0.3333, 0.5, 0.176], ["Ga", 0.5, 0.8333, 0.176], ["Ga", 0.5, 0.3333, 0.176], ["Ga", 0.6667, 0.6667, 0.176], ["Ga", 0.8333, 1.0, 0.176], ["Ga", 0.6667, 0.1667, 0.176], ["Ga", 0.8333, 0.5, 0.176], ["Ga", 0.0, 0.8333, 0.176], ["Ga", 1.0, 0.3333, 0.176], ["N", 0.0, 0.5, 0.1904], ["N", 0.1667, 0.8333, 0.1904], ["N", 0.0, 0.0, 0.1904], ["N", 0.1667, 0.3333, 0.1904], ["N", 0.3333, 0.6667, 0.1904], ["N", 0.3333, 0.1667, 0.1904], ["N", 0.5, 0.5, 0.1904], ["N", 0.6667, 0.8333, 0.1904], ["N", 0.5, 0.0, 0.1904], ["N", 0.6667, 0.3333, 0.1904], ["N", 0.8333, 0.6667, 0.1904], ["N", 0.8333, 0.1667, 0.1904], ["Ga", 0.0, 0.5, 0.2346], ["Ga", 0.1667, 0.8333, 0.2346], ["Ga", 0.0, 0.0, 0.2346], ["Ga", 0.1667, 0.3333, 0.2346], ["Ga", 0.3333, 0.6667, 0.2346], ["Ga", 0.3333, 0.1667, 0.2346], ["Ga", 0.5, 0.5, 0.2346], ["Ga", 0.6667, 0.8333, 0.2346], ["Ga", 0.5, 0.0, 0.2346], ["Ga", 0.6667, 0.3333, 0.2346], ["Ga", 0.8333, 0.6667, 0.2346], ["Ga", 0.8333, 0.1667, 0.2346], ["N", 0.1667, 0.6667, 0.2491], ["N", 0.3333, 1.0, 0.2491], ["N", 0.1667, 0.1667, 0.2491], ["N", 0.3333, 0.5, 0.2491], ["N", 0.5, 0.8333, 0.2491], ["N", 0.5, 0.3333, 0.2491], ["N", 0.6667, 0.6667, 0.2491], ["N", 0.8333, 1.0, 0.2491], ["N", 0.6667, 0.1667, 0.2491], ["N", 0.8333, 0.5, 0.2491], ["N", 0.0, 0.8333, 0.2491], ["N", 1.0, 0.3333, 0.2491], ["H", 0.3333, 1.0, 0.2721], ["H", 0.1667, 0.1667, 0.2721], ["H", 0.3333, 0.5, 0.2721], ["H", 0.5, 0.8333, 0.2721], ["H", 0.6667, 0.6667, 0.2721], ["H", 0.6667, 0.1667, 0.2721], ["H", 0.8333, 0.5, 0.2721], ["H", 0.0, 0.8333, 0.2721], ["H", 1.0, 0.3333, 0.2721], ["O", 0.1792, 0.0003, 0.722], ["O", 0.8363, 0.5844, 0.847], ["O", 0.3602, 0.1804, 0.6793], ["O", 0.6807, 0.3551, 0.6751], ["O", 0.2595, 0.7485, 0.7158], ["Hf", 0.1745, 0.5459, 0.7003], ["O", 0.1138, 0.5437, 0.8893], ["O", 0.1593, 0.1148, 0.7914], ["O", 0.1396, 0.9779, 0.9161], ["O", 0.7726, 0.4147, 0.9086], ["O", 0.4719, 0.9892, 0.7303], ["O", 0.3473, 0.6387, 0.672], ["O", 0.3368, 0.572, 0.7295], ["O", 0.509, 0.4971, 0.6722], ["O", 0.4125, 0.1097, 0.7782], ["O", 0.9254, 0.99, 0.9027], ["Hf", 0.7821, 0.1941, 0.8315], ["Hf", 0.3059, 0.9473, 0.7016], ["Hf", 0.7287, 0.2187, 0.9282], ["O", 0.7979, 0.8722, 0.7975], ["O", 0.5434, 0.7378, 0.8982], ["O", 0.5783, 0.5549, 0.7268], ["O", 0.1757, 0.8338, 0.956], ["Hf", 0.0161, 0.6697, 0.7709], ["O", 0.0244, 0.8509, 0.7897], ["Hf", 0.59, 0.1452, 0.7632], ["O", 0.9151, 0.2653, 0.9071], ["O", 0.3095, 0.1312, 0.8363], ["Hf", 0.3385, 0.341, 0.9291], ["O", 0.1359, 0.2275, 0.9043], ["Hf", 0.4839, 0.5629, 0.8724], ["O", 0.5266, 0.0561, 0.8456], ["O", 0.6447, 0.3134, 0.7314], ["O", 0.1598, 0.2977, 0.958], ["O", 0.6805, 0.0024, 0.9105], ["O", 0.5388, 0.4642, 0.9029], ["O", 0.2264, 0.8394, 0.8312], ["Hf", 0.5162, 0.6591, 0.6976], ["O", 0.6409, 0.8168, 0.961], ["O", 0.9748, 0.674, 0.7288], ["O", 0.0334, 0.5055, 0.7824], ["Zr", 0.8203, 0.3287, 0.7041], ["O", 0.2388, 0.3905, 0.7831], ["Hf", 0.5122, 0.8352, 0.9348], ["Zr", 0.2954, 0.2988, 0.8199], ["O", 0.3407, 0.8277, 0.9082], ["O", 0.1468, 0.8389, 0.6734], ["O", 0.6733, 0.7226, 0.8456], ["O", 0.71, 0.2769, 0.7967], ["Hf", 0.2395, 0.9798, 0.8005], ["O", 0.5588, 0.9532, 0.7834], ["O", 0.7449, 0.1498, 0.7311], ["Hf", 0.1532, 0.6569, 0.9305], ["Hf", 0.4892, 0.2027, 0.8677], ["Hf", 0.0447, 0.3403, 0.7696], ["O", 0.899, 0.8992, 0.7355], ["O", 0.331, 0.6829, 0.9569], ["Zr", 0.9131, 0.4983, 0.8767], ["O", 0.8291, 0.1669, 0.9611], ["O", 0.7696, 0.7191, 0.9068], ["O", 0.7413, 0.0009, 0.8449], ["Hf", 0.3368, 0.018, 0.9277], ["O", 0.4748, 0.6815, 0.7811], ["O", 0.0004, 0.9035, 0.8517], ["O", 0.171, 0.3406, 0.6797], ["O", 0.8191, 0.5963, 0.7915], ["O", 0.4823, 0.9894, 0.6735], ["O", 0.0536, 0.1844, 0.7412], ["O", 0.1233, 0.2117, 0.8478], ["O", 0.3114, 0.0048, 0.8801], ["Hf", 0.9722, 0.8279, 0.7039], ["O", 0.9983, 0.6794, 0.9078], ["Hf", 0.6033, 0.834, 0.8128], ["O", 0.3536, 0.3149, 0.7289], ["O", 0.5106, 0.3904, 0.8457], ["Hf", 0.7365, 0.8856, 0.8838], ["Hf", 0.6783, 0.4309, 0.8165], ["O", 0.8299, 0.7085, 0.6745], ["Hf", 0.3985, 0.7908, 0.7547], ["O", 0.8374, 0.6682, 0.9605], ["Hf", 0.5288, 0.3678, 0.7036], ["Hf", 0.867, 0.7638, 0.825], ["Hf", 0.1328, 0.3723, 0.8756], ["Hf", 0.1499, 0.0698, 0.8757], ["O", 0.0293, 0.0226, 0.6773], ["O", 0.2354, 0.81, 0.7721], ["O", 0.9676, 0.984, 0.9601], ["Hf", 0.9766, 0.1495, 0.935], ["O", 0.6465, 0.8411, 0.6737], ["O", 0.3472, 0.2231, 0.8955], ["O", 0.9038, 0.1758, 0.793], ["O", 0.3156, 0.4818, 0.9025], ["O", 0.54, 0.1554, 0.9085], ["O", 0.3405, 0.1707, 0.9562], ["Hf", 0.4291, 0.4911, 0.761], ["Hf", 0.6884, 0.5154, 0.9336], ["O", 0.4945, 0.9981, 0.9569], ["O", 0.5076, 0.4163, 0.7904], ["Hf", 0.9499, 0.8253, 0.9287], ["O", 0.0277, 0.5145, 0.9584], ["O", 0.3093, 0.4639, 0.8457], ["Hf", 0.6343, 0.9937, 0.7008], ["O", 0.6807, 0.3408, 0.9588], ["O", 0.9971, 0.4866, 0.675], ["O", 0.0121, 0.4038, 0.7274], ["O", 0.7068, 0.3165, 0.8526], ["O", 0.5644, 0.8214, 0.7265], ["Hf", 0.9657, 0.0121, 0.7726], ["O", 0.508, 0.4735, 0.9586], ["Hf", 0.3685, 0.8715, 0.8604], ["O", 0.7939, 0.1673, 0.6754], ["O", 0.4547, 0.7613, 0.8435], ["O", 0.9562, 0.3511, 0.849], ["Hf", 0.1689, 0.1809, 0.7069]]}, "definitions": "The barrier for holes is the channel's valence edge less the insulator's, and that for electrons is the insulator's conduction edge less the channel's. By our own rule, the glass's valence edge passes over one filled level for every 20 anions, which in oxides usually puts it 0.2 to 0.7 eV under the highest, and with nitrogen can put it further. Its conduction edge passes over up to as many empty levels that are spread over fewer than ten atoms.", "run_times": ["r²SCAN and HSE06 on the channel's crystal (4 atoms): 11 s on 16 vCPUs (Intel Xeon).", "melt, quench and vibrations of the glass with PET-MAD, 6 runs (99 atoms): 1,699 to 2,197 s each on 4 vCPUs (AMD EPYC).", "r²SCAN relaxation of the glass in the DFT code, 6 runs (99 atoms): 256 to 1,039 s each on 16 vCPUs (AMD EPYC, Intel Xeon).", "levels of the glass in the DFT code, once with HSE06 and twice with dielectric-dependent PBE0, 6 runs (99 atoms): 452 to 1,726 s each on 16 vCPUs (AMD EPYC, Intel Xeon).", "melt and quench of the insulator on the channel with PET-MAD, 10 runs (282 atoms): 1,193 to 2,092 s each on 16 vCPUs (AMD EPYC).", "r²SCAN relaxation of the stack in the DFT code, 10 runs (372 atoms): 417 to 1,278 s each on 16 vCPUs (AMD EPYC, Intel Xeon)."]}